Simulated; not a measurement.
{"formula": "TiSi", "space_group": "Pnma", "property": "plasma frequency and Fermi velocity", "method": {"name": "r²SCAN", "program": "The DFT code and BoltzTraP2 26.3.1", "known_error": "In our tests on 28 metals, its plasma frequencies missed the measured ones by 13% in the median and were mostly too high, most of all in the magnets Fe and FeSn, at 1.7 and 2.6 times the measured."}, "notes": ["BoltzTraP2 interpolated the bands from 1950 irreducible k-points. The sums over the Fermi surface are at 300 K, without spin–orbit coupling. The plasma frequency is Drude's, unscreened. All electrons are taken to have one mean free path λ, which isn't calculated. Correlations that make electrons heavier are left out."], "caution": "Some of these results are doubtful; see the notes after them.", "values": {"plasma_frequency_eV": 2.45, "rms_fermi_velocity_1e5_m_per_s": 3.8, "resistivity_times_mean_free_path_1e-16_ohm_m2": 32.0, "lowest_plasma_frequency_eV": 2.43, "highest_plasma_frequency_eV": 2.48, "resistivity_times_mean_free_path_along_best_axis_1e-16_ohm_m2": 30.4, "resistivity_times_mean_free_path_along_worst_axis_1e-16_ohm_m2": 33.1}, "structure": {"cell": {"a": 6.513, "b": 3.628, "c": 4.99}, "sites": [["Ti", "4c", 0.1759, 0.25, 0.1282], ["Si", "4c", 0.044, 0.25, 0.6449]], "relaxed_in": "r²SCAN", "starting_structure": "a calculated one from the Materials Project"}, "ground_state": {"method": "r²SCAN", "program": "dft", "energy_above_hull_meV_per_atom": 0, "magnetic_order": "none"}, "notes_on_the_results": {"notes": ["The plasma frequency is 2.48 eV along b, 2.45 along c and 2.43 along a, with a root mean square of 2.45.", "The resistivity times λ is 30.4 × 10⁻¹⁶ Ω m² along b, 32.6 along a and 33.1 along c, with a harmonic mean of 32.0.", "These figures aren't quite converged: between the two densest k-meshes that were used, the lowest, the middle and the highest plasma frequency differ by 0.08, 0.07 and 0.07 eV, and their root mean square by 3%."]}, "run_times": {"this_property": ["r²SCAN single point with band energies (8 atoms, 360 k-points, bands at 120 k-points): 21 s on 4 vCPUs (AMD EPYC).", "r²SCAN single point with band energies, 6 runs (8 atoms, 360 k-points): from 9 s (bands at 300 k-points) to 20 s (bands at 1,950 k-points) on 16 vCPUs (AMD EPYC), summing to 76 s.", "BoltzTraP2, band interpolation and Boltzmann transport, 4 runs (8 atoms): from 4 s (6 bands, 120 irreducible k-points) to 21 s (7 bands, 1,950 irreducible k-points) on 4 vCPUs (AMD EPYC), summing to 35 s.", "Together these used 24 vCPU-minutes."]}}